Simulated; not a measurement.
{"formula": "CsZnScTe3", "space_group": "Cmcm", "property": "electric field gradients and quadrupole couplings", "method": {"name": "r²SCAN+rVV10", "program": "dft", "known_error": "In our tests on 74 crystals, 83 quadrupole couplings of various elements lay typically 10% from the measured ones, and within 25% four times in five, though small ones can be far off."}, "notes": ["The gradients are for atoms at rest. Vzz is the tensor's principal value of largest size. A coupling is the size of eQVzz/h, for the isotope's tabulated quadrupole moment Q (Stone, IAEA, INDC(NDS)-0833, 2021). A site's number counts its element's sites in the structure's order.", "Spin–orbit coupling is left out, which can move the gradients at and beside Te. In our tests it moved some heavy elements' by next to nothing, and Bi's in Bi₂Se₃ by over half.", "The remaining notes are on the crystal's structure and ground state.", "The gap in r²SCAN+rVV10 is typically 20 to 30% too narrow, by our tests.", "With spin–orbit coupling a gap in r²SCAN+rVV10 is usually too narrow, so it needn't be nearer the real one than the gap without."], "values": {"sites": {"Cs": {"Vzz_1e21_V_per_m2": 5.09, "asymmetry": 0.3, "isotope": "133Cs", "quadrupole_coupling_size_MHz": 0.422, "highest_NQR_line_MHz": 0.09}, "Zn": {"Vzz_1e21_V_per_m2": -2.04, "asymmetry": 0.75, "isotope": "67Zn", "quadrupole_coupling_size_MHz": 6.01, "highest_NQR_line_MHz": 1.66}, "Sc": {"Vzz_1e21_V_per_m2": 1.85, "asymmetry": 0.26, "Vzz_axis": "along c", "isotope": "45Sc", "quadrupole_coupling_size_MHz": 9.85, "highest_NQR_line_MHz": 2.1}, "Te1": {"Vzz_1e21_V_per_m2": 10.6, "asymmetry": 0.15}, "Te2": {"Vzz_1e21_V_per_m2": 17.6, "asymmetry": 0.21}}}, "structure": {"cell": {"a": 4.257, "b": 16.747, "c": 11.245}, "sites": [["Cs", "4c", 0, 0.2525, 0.25], ["Zn", "4c", 0, 0.539, 0.25], ["Sc", "4a", 0, 0, 0], ["Te", "4c", 0, 0.9415, 0.25], ["Te", "8f", 0, 0.3822, 0.5491]], "relaxed_in": "r²SCAN+rVV10", "starting_structure": "a calculated one, made by putting other elements into a structure from the Materials Project or the Crystallography Open Database and relaxing it with the learned potential PET-OMat"}, "ground_state": {"method": "r²SCAN+rVV10", "program": "dft", "energy_above_hull_meV_per_atom": 0, "magnetic_order": "none"}, "run_times": {"this_property": ["r²SCAN+rVV10 single point with electric field gradients (12 atoms, 120 k-points): 40 s on 4 vCPUs (Intel Xeon)."]}}